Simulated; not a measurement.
{"property": "core-level binding energies and their shifts (XPS)", "surface": "α-cristobalite SiO₂(101) with 4.9 Cl per nm²", "species": "O (oxygen atom), after a reaction on the surface. It has become ClO (with Cl from the slab, bonded to the surface's Si). Within the slab 1 Si–Cl bond opened.", "structure_from": "r²SCAN+rVV10 in our DFT code relaxed it, after a search with a learned potential. That search was for the whole adsorbate and met this product on the way, so other products may lie lower, and the barrier to it wasn't calculated. In that functional it lies at -2.68 eV from the clean slab and the free adsorbate.", "series": ["Core levels of the products of the adsorption of single atoms on α-cristobalite SiO₂(101) with 4.9 Cl per nm², changing the element", "Core levels of the products of the adsorption of OHx on α-cristobalite SiO₂(101) with 4.9 Cl per nm², changing the number of H", "Core levels of the products of the adsorption of O on α-cristobalite SiO₂(101), changing how the surface is ended"], "slab": "The slab was cut from the bulk crystal, with two sheets of tetrahedra. Its lowest layers are held at the bulk's places, and their cut bonds are capped with H. Its top was annealed with the learned potential PET-MAD-S 1.6, and r²SCAN+rVV10 then chose among several forms. Here its cell has 57 O, 32 Si, 8 H and 8 Cl in all, on 1.63 nm², which makes 0.61 of the added species per nm².", "definition": "A binding energy is the energy that takes one electron out of that atom's core shell, with the other electrons relaxed and the nuclei held, as in the main line of an X-ray photoelectron spectrum (XPS). It counts from the clean face's vacuum level, with the substrate's own lines held where they are on the clean face, as spectra are aligned in practice. A measured spectrum counts from the sample's Fermi level, and so lies several eV lower, so it's the distances between the lines here, the substrate's included, that compare with one. A shift is this line less the other, so that a positive one is a higher binding energy. Its initial-state part is the change in the depth of the shell's Kohn–Sham level without a hole, and its final-state part is the rest, which is negative where the hole is better screened. Satellites, multiplets and vibrations are left out.", "method": "Plane-wave PAW DFT in VASP 6.6.1, in r²SCAN, HSE06 and PBEsol, all on that one structure, with a cutoff of 450 eV, real-space projectors, Gaussian smearing of 0.05 eV, the Γ point, and the Coulomb kernel cut off across the vacuum. The PAW files are O, Si_GW, H and Cl_GW. Each energy is the difference of two self-consistent total energies, with and without the hole (ΔSCF). The hole is spherical and has no spin, and the rest of the core is frozen. The runs have no spin. The electron leaves the slab. Our own classical correction turns the thin slab, with a hole in every cell, into a thick solid with one hole. It treats the hole as a charge in a layered dielectric (after Komsa and Pasquarello, Phys. Rev. Lett. 110, 095505, 2013), whose permittivity is the slab's own answer to a field in r²SCAN. With a hole the bands' fillings are held, with few or no empty bands, so VASP's warnings of too few bands and of their order are expected. The energy is minimised until a step gains under 3 meV, or for at most 16 steps (twice, if those still gain over 30), in PBEsol from the ground state's orbitals, and then in each other functional from the last one's. That aims at the state which grows out of the ground state, though where the hole pulls an empty level down, electrons can drift into it. Charges are Bader's, from critic2, and count the hole's own. They're only a rough guide to a shift, since a hole makes its atom's basin swell, and the border between two atoms of one element moves easily. So a species' gain of Bader electrons overstates what the hole draws from the slab, most of all where its atom is bonded to the surface. A bond here is a distance within about 0.4 Å of the sum of two covalent radii.", "scale": "The calculation gives only differences, so each functional is made to match one measured line of each element, which no shift depends on: O 1s at 539.9 eV in H2O gas (as given by Ozaki et al., 2016); Si 2p3/2 at 107.1 eV in SiH4 gas (our estimate from the 107.3 eV that Ozaki et al., 2016 give for Si 2p, which we take for the doublet's centre); Cl 2p3/2 at 207.39 eV in HCl gas (as given by Beach, 1985).", "known_errors": "Our lab check was on OH, water and small molecules on oxides, half of them on TiO₂. r²SCAN missed 14 measured shifts between two lines of one element in one sample by 0.30 eV on average, or 11% of their mean size (HSE06 by 0.31 eV and PBEsol by 0.29 eV), and by 1.1 at most, and had the right sign in 14 of the 14 of 0.2 eV or more. It missed 4 distances between lines of unlike elements by 0.34 eV on average, or 0.16% (HSE06 by 0.26 eV and PBEsol by 0.53 eV), and by 0.5 at most. That met our own marks. It had no case like this one, with such a species on this sort of substrate, so these values' errors may be larger. On the molecules by which we chose the PAW files, r²SCAN's shifts differed on average from those of all-electron PySCF, whose whole core relaxes, by 0.03 eV for O (2%; 8 molecules; 0.05 eV in the final-state part alone), 0.18 eV for Si (7%; 6 molecules; 0.11 eV in the final-state part alone) and 0.09 eV for Cl (3%; 7 molecules; 0.03 eV in the final-state part alone). In tests on a few insulators and semiconductors, a line moved by 0.03 eV on average and 0.16 at most with the holes twice as far apart, at the same coverage (21 holes, in PBEsol); by 0.03 eV on average and 0.10 at most with a thicker slab (9 holes, in PBEsol); by 0.01 eV on average and 0.08 at most with a finer k-mesh (15 holes, in PBEsol); by 0.03 eV on average and 0.13 at most with a cutoff of 600 eV and exact projectors (9 holes, in r²SCAN). Between our thin slabs of one compound, the distance of the substrate's own lines from each other varies by up to about 0.4 eV (0.7 in SrTiO₃). No shift of a surface species from a free molecule was checked against measurements, and such a one also has the error of the face's vacuum level. The lines are for this coverage, and include the field of the species in the other cells. In three PBEsol tests outside metals, a quarter of the coverage moved a line by 0.14 to 0.37 eV, or 14 to 27% of the species' change to the vacuum level. A line also depends on its structure: bonds 0.02 Å shorter moved one molecule's Hf 4f by 0.22 eV.", "substrate": {"about": "Its own lines are of a hole on one atom near the clean slab's middle, which is only 5 Å under its outermost atoms, moved by their initial-state shifts to the mean of that element's atoms there.", "binding_energy_eV": {"Si 2p3/2": {"r²SCAN": 109.04, "HSE06": 109.07, "PBEsol": 108.77}, "O 1s": {"r²SCAN": 538.46, "HSE06": 538.41, "PBEsol": 538.41}}, "electronic_permittivity_in_the_slab's_middle_in_r²SCAN": 2.2, "change_of_the_vacuum_level_from_the_clean_face's_in_r²SCAN_eV": -0.01}, "lines": [{"line": "O 1s", "atom": "O1", "which_is": "O, bonded to Si and Cl of the surface", "atoms_like_it_with_itself": 1, "bond_lengths_ang": {"surface Si": [1.65], "surface Cl": [1.69]}, "height_over_the_clean_face's_outermost_heavy_atom_ang": -0.9, "doubt": "Its energy was slow to settle, probably as electrons drifted into a level that the hole pulls down. So every functional's value may include some or all of that transfer, and a measured line may be split, or lie higher. ", "binding_energy_eV": {"r²SCAN": 539.34, "HSE06": 539.35, "PBEsol": 539.29}, "shifts": [{"from": "the substrate's own line", "eV": {"r²SCAN": 0.89, "HSE06": 0.93, "PBEsol": 0.88}, "initial-state_part_in_r²SCAN_eV": 1.07, "final-state_part_in_r²SCAN_eV": -0.18}, {"from": "free H2O's O bonded to 2 H", "eV": {"r²SCAN": -0.56, "HSE06": -0.55, "PBEsol": -0.61}, "initial-state_part_in_r²SCAN_eV": 2.22, "final-state_part_in_r²SCAN_eV": -2.78}], "in_r²SCAN": {"bader_charge_without_and_with_the_hole_e": [-1.05, -0.62], "species'_gain_of_bader_electrons_with_the_hole": 0.57, "correction_for_the_hole's_images_already_included_eV": 1.99}}, {"line": "Si 2p3/2", "atom": "Si2", "which_is": "surface Si bonded to 3 O, and to O of the species", "atoms_like_it_with_itself": 1, "bond_lengths_ang": {"O": [1.61, 1.61, 1.61], "species O": [1.65]}, "height_over_the_clean_face's_outermost_heavy_atom_ang": -2.4, "binding_energy_eV": {"r²SCAN": 109.09, "HSE06": 109.12, "PBEsol": 108.81}, "shifts": [{"from": "the substrate's own line", "eV": {"r²SCAN": 0.06, "HSE06": 0.05, "PBEsol": 0.04}, "initial-state_part_in_r²SCAN_eV": 0.0, "final-state_part_in_r²SCAN_eV": 0.06}], "in_r²SCAN": {"bader_charge_without_and_with_the_hole_e": [3.22, 3.48], "correction_for_the_hole's_images_already_included_eV": 1.92}}, {"line": "Cl 2p3/2", "atom": "Cl3", "which_is": "surface Cl bonded to O of the species", "atoms_like_it_with_itself": 1, "bond_lengths_ang": {"species O": [1.69]}, "height_over_the_clean_face's_outermost_heavy_atom_ang": 0.3, "doubt": "Its energy was slow to settle, probably as electrons drifted into a level that the hole pulls down. So every functional's value may include some or all of that transfer, and a measured line may be split, or lie higher. ", "binding_energy_eV": {"r²SCAN": 207.05, "HSE06": 207.24, "PBEsol": 207.0}, "in_r²SCAN": {"bader_charge_without_and_with_the_hole_e": [0.23, 0.65], "correction_for_the_hole's_images_already_included_eV": 2.01}}], "agreement_of_the_functionals": {"shifts_whose_sign_they_agree_on": 2, "shifts_whose_sign_they_disagree_on": 0, "other_shifts_within_0.1_eV_of_zero_in_one_or_more": 1, "their_mean_span": "0.04 eV, or 8% of the shifts' mean size"}, "clean_face's_top_atoms'_binding_energies_in_r²SCAN_eV": ["Cl bonded to Si, 0.0 Å deep: 205.94", "Si bonded to 3 O and Cl, 1.9 Å deep: 109.19", "O bonded to 2 Si, 1.9 Å deep: 538.50", "Si bonded to 4 O, 2.9 Å deep: 109.10", "Cl bonded to Si, 0.4 Å deep: 205.95", "Si bonded to 3 O and Cl, 2.4 Å deep: 109.21", "O bonded to 2 Si, 2.3 Å deep: 538.48", "O bonded to 2 Si, 2.9 Å deep: 538.46"], "structure": {"about": "In Å, with z along the outward normal. The atoms with lines are numbered, and the rest of the species and the slab's nearest atoms follow.", "cell_ang": [[12.857, 0.0, 0.0], [-2.052, 12.692, 0.0], [0.0, 0.0, 19.0]], "atoms": ["O1 0.00 0.00 0.00", "Si2 -0.06 -0.68 -1.50", "Cl3 -0.61 -1.02 1.21", "O 0.56 0.46 -2.45", "O -1.56 -1.06 -1.95", "O 0.84 -2.01 -1.58", "Si 0.69 -3.57 -1.99", "Si -3.03 -0.39 -1.98", "Si 1.29 1.90 -2.45", "O -2.89 1.16 -1.58", "O 2.53 1.95 -1.42"]}, "run_times": ["the ground state of a slab in VASP, in PBEsol and then r²SCAN and then HSE06, with its answer to a field (105 atoms): 1,318 s on 16 vCPUs (AMD EPYC).", "a core hole of a slab in VASP, in PBEsol and then r²SCAN and then HSE06, 3 runs (105 atoms): 687 to 858 s each on 16 vCPUs (Intel Xeon)."]}